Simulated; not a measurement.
{"formula": "InTiF4", "space_group": "C2/c", "property": "a calculation that gave no result", "of": {"calculation": "magnetocrystalline anisotropy", "settings": {"functional": "r2SCAN", "self-consistent": false}}, "method": {"name": "magnetocrystalline anisotropy, for the crystal as relaxed in r²SCAN+U (U = 1.4 eV on Ti)", "program": "dft"}, "notes": ["The remaining notes are on the crystal's structure and ground state.", "In our tests on five chlorides and bromides, the gap in r²SCAN with a U was up to 1.5 eV too narrow. We have tested no fluoride, whose gap may be several eV too narrow.", "r²SCAN+U can choose the wrong magnetic order, or give one to a crystal that really has none.", "A U can give moments to a compound with one d electron that really has none, as it does the metal SrVO₃, and VO₂, whose ions really pair."], "caution": "The crystal's structure or ground state is in some doubt; see the notes after the results.", "structure": {"cell": {"a": 13.225, "b": 5.167, "c": 5.621, "beta": 107.71}, "sites": [["In", "4e", 0, 0.2304, 0.25], ["Ti", "4c", 0.25, 0.25, 0], ["F", "8f", 0.1102, 0.3936, 0.9392], ["F", "8f", 0.207, 0.0546, 0.6734]], "relaxed_in": "r²SCAN+U (U = 1.4 eV on Ti)", "starting_structure": "a calculated one from the Open Quantum Materials Database"}, "ground_state": {"method": "r²SCAN+U", "program": "dft", "energy_above_hull_meV_per_atom": 0, "magnetic_order": "ferromagnetic", "kind_of_order_is_decided_in_this_method": false}, "notes_on_the_results": {"notes": ["The anisotropy is not settled, since second variation couldn't be solved, and self-consistent runs alone aren't made for an order of so low a symmetry. The finest k-mesh has 100 points, with a smearing of 0.05 eV.", "The remaining notes are on the crystal's structure and ground state.", "The magnetic order is undecided, since the lowest states are too close to rank with confidence."]}, "run_times": {"this_calculation": ["r²SCAN single point with force-theorem magnetic anisotropy, stopped by an error (12 atoms, 48 k-points, spin-polarised): 16 s on 16 vCPUs (Intel Xeon).", "r²SCAN single point, 2 runs (12 atoms, spin-polarised): 17 s (48 k-points) and 21 s (100 k-points) on 4 vCPUs (AMD EPYC).", "pymatgen, Ewald sums of magnetic dipoles: 1 s on 4 vCPUs (Intel Xeon).", "Together these used 6.9 vCPU-minutes."]}}